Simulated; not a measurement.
{"formula": "Zn2(AsO4)(OH)", "space_group": "P-1", "property": "large polarons", "method": {"name": "r²SCAN, by Fröhlich's model and Feynman's solution of it, from the band masses, the Born charges and the vibrations at Γ", "program": "dft", "known_error": "In our tests on six simple semiconductors and halides, the electrons' coupling lay within 20% of the value that follows from measurements in five (listed by Devreese, arXiv:cond-mat/0004497) and was half of it in CuCl (whose measured phonon we took from memory), and holes, edges of d or f bands and compounds of Pb, Bi or Po weren't tested."}, "notes": ["Spin–orbit coupling is left out. Where an edge is made of the levels of As, other than s levels, it can change that carrier's mass severalfold, and the other values change with the mass.", "Masses are in electron masses, at the polar phonons' energy from each band edge, and α is the Fröhlich coupling. The model leaves out short-range forces, which can trap a carrier whatever its α.", "Here k is in the reciprocal vectors of the cell that is given.", "The remaining notes are on the crystal's structure and ground state.", "The gap in r²SCAN is typically 20 to 30% too narrow, by our tests."], "structure": {"cell": {"a": 5.623, "b": 5.815, "c": 6.728, "alpha": 76.57, "beta": 75.97, "gamma": 87.93}, "sites": [["Zn", "2i", 0.0217, 0.2339, 0.3127], ["Zn", "2i", 0.3929, 0.7499, 0.9996], ["H", "2i", 0.4261, 0.4046, 0.3121], ["As", "2i", 0.1687, 0.2539, 0.7748], ["O", "2i", 0.045, 0.7523, 0.996], ["O", "2i", 0.0553, 0.1115, 0.6242], ["O", "2i", 0.2384, 0.5349, 0.6414], ["O", "2i", 0.3526, 0.3906, 0.1983], ["O", "2i", 0.4231, 0.1171, 0.8332]], "relaxed_in": "r²SCAN", "starting_structure": "a measured one from the Crystallography Open Database"}, "values": {"electron_frohlich_coupling": 1.96, "electron_polaron_binding_meV": 108, "electron_polaron_mass_m_e": 0.53, "hole_frohlich_coupling": 6.09, "hole_polaron_binding_meV": null, "hole_polaron_mass_m_e": null, "mean_longitudinal_polar_phonon_meV": 54}, "ground_state": {"method": "r²SCAN", "program": "dft", "energy_above_hull_meV_per_atom": 0, "magnetic_order": "none"}, "notes_on_the_results": {"notes": ["ε∞ is 3.17 and ε₀ is 8.37, and 1/ε∞ − 1/ε₀, as a mean over directions, is 0.195. The longitudinal polar modes that screen most lie between 24 and 111 meV. One mean stands for them only roughly.", "Electrons, at Γ: the conductivity mass is 0.37, and α uses ⟨√m⟩² = 0.36. Summed over the polar modes, α is 1.96, and with a mean phonon of 54 meV the length √(ħ/2mω) is 14.0 Å. The polaron is bound by 108 meV, and its mass is 0.53.", "Holes, at a point near k = (−0.28, 0.07, 0.39): the conductivity mass is 3.3, and α uses ⟨√m⟩² = 3.6. Summed over the polar modes, α is 6.09, and with a mean phonon of 54 meV the length √(ħ/2mω) is 4.4 Å. The polaron is bound by 369 meV, and its mass is 39. With the band's anisotropy, the coupling adds to the polaron's mass, to first order, as α = 7.89 would in a round band. By direction and band, the masses run from about 1.3 to 15 or more, so one mass stands for them only roughly. The polaron's binding and mass count as no value, since so strongly coupled a carrier may well trap itself and hop, which a large polaron's model doesn't describe.", "Each band within 0.12 eV of an edge is calculated out to 0.4 Å⁻¹ from it, and interpolated smoothly between the calculated directions. The conductivity mass is from the carriers' mean squared speed in those bands, by Boltzmann's weights. Their kT is set to two fifths of the phonons' energy, so that a parabolic band's current would be carried at that energy.", "For the coupling and the range of masses, a band is taken as a parabola in each direction, which understates α and the polaron's mass where it flattens further out. Where it doesn't reach the phonons' energy, the parabola is fitted where it comes nearest to that, and is rough. In the coupling, a split-off band counts by its Boltzmann factor at 300 K, or is left out if it's over 0.04 eV away and flat in some direction. A polaron's mass is the conductivity mass times the factor that Feynman's whole solution gives for the ellipsoid that best fits its band."]}, "run_times": {"this_property": ["r²SCAN DFPT Γ-point phonons, permittivity and Born charges with their ground state (18 atoms, 48 k-points, further k-points of its own for the field's response): 31 s on 16 vCPUs (AMD EPYC).", "r²SCAN single point with band energies, 2 runs (18 atoms, 48 k-points): 10 s (bands at 189 k-points) and 15 s (bands at 393 k-points) on 16 vCPUs (AMD EPYC).", "r²SCAN single point with band energies, 4 runs (18 atoms, 48 k-points): from 11 s (bands at 1 k-point) to 14 s (bands at 15 k-points) on 4 vCPUs (AMD EPYC), summing to 50 s.", "Together these used 18 vCPU-minutes."]}}